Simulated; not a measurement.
{"formula": "Hf3Co2Si3", "space_group": "Cmcm", "property": "vacancy", "of": {"defect": "Hf vacancy", "site": ["Hf", "4c", 0, 0.1334, 0.25], "charge": 0}, "method": {"name": "r²SCAN supercell, relaxed in a fixed cell", "program": "dft", "known_error": "In 25 pure metals the vacancy's energy was 0.3 eV from the measured one on average and up to 1.1 eV off; no alloy or metallic compound was checked, and of magnetic compounds only two oxides, whose O vacancies were 0.3 and 0.9 eV too high."}, "notes": ["It is in a ferromagnetic supercell of 80 atoms that repeats every 9.9 Å.", "In the compound the chemical potential of Hf is at most its element's, and wherever it is lower, the vacancy costs less by as much.", "An element's sites are numbered in the order in which the structure lists them.", "The values leave out spin–orbit coupling.", "The remaining notes are on the crystal's structure and ground state.", "r²SCAN puts the magnetic metals Cr, Fe and Co too low in energy beside many of their compounds, so one that has been made can seem unstable, most of all where that element is among its competing phases.", "r²SCAN can give a metal moments that are too large, or that the real one lacks, and can choose the wrong order."], "caution": "The crystal's structure or ground state is in some doubt; see the notes after the results.", "structure": {"cell": {"a": 3.817, "b": 9.865, "c": 12.755}, "sites": [["Hf", "4c", 0, 0.1334, 0.25], ["Hf", "8f", 0, 0.4238, 0.1164], ["Co", "8f", 0, 0.2796, 0.5805], ["Si", "4c", 0, 0.8334, 0.25], ["Si", "8f", 0, 0.1108, 0.0424]], "relaxed_in": "r²SCAN", "starting_structure": "a calculated one from the Materials Project"}, "values": {"formation_energy_with_its_atom_put_in_its_element_eV": 3.75, "the_same_with_no_atom_moved_eV": 4.12, "element_as": "hcp Hf (space group P6_3/mmc)", "change_of_net_moment_muB": -1.3}, "ground_state": {"method": "r²SCAN", "program": "dft", "energy_above_hull_meV_per_atom": 11, "magnetic_order": "ferromagnetic", "kind_of_order_is_decided_in_this_method": false}, "notes_on_the_results": {"notes": ["Of the sites that DFT relaxed, the cheapest is Hf1.", "Relaxing moves the nearest atoms: 5 Si by between 0.18 Å inwards and 0.10 Å outwards; 4 Co by 0.04 Å outwards.", "A learned potential (PET-OMat) gave DFT its first guesses, and found no other low minimum by pushing the atoms around this vacancy. Also relaxed: Hf2, 0.44 eV higher (its largest move is Si's 0.11 Å). That comparison is only on the relaxation's coarser k-points.", "The remaining notes are on the crystal's structure and ground state.", "The magnetic order is undecided, since the lowest states are too close to rank with confidence."]}, "run_times": {"this_property": ["The learned potential PET-OMat, relaxations of a supercell with a vacancy (79 atoms, 2 defect positions): 35 s on 16 vCPUs (Intel Xeon).", "r²SCAN relaxation in a fixed cell, 3 runs (3×3×3 k-mesh, spin-polarised): from 6.5 min (79 atoms, 5 steps) to 10 min (79 atoms, 6 steps) on 16 vCPUs (Intel Xeon), summing to 24 min.", "r²SCAN single point, 2 runs (16 atoms, spin-polarised): 28 s (135 k-points) and 3.1 min (720 k-points) on 4 vCPUs (Intel Xeon 6975P-C).", "r²SCAN single point, 3 runs (79 atoms, spin-polarised): from 5.9 min (3×3×3 k-mesh) to 14 min (144 k-points) on 16 vCPUs (Intel Xeon), summing to 28 min.", "Together these used 14 vCPU-hours.", "Its runs, timed or not, include those on the perfect crystal, but not any shared ones behind its element's energy."]}}